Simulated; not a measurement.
{"material": "amorphous SiO₂/largely crystalline HfO₂ with an oxide layer of 75% Y and 25% Mg", "family": "dipole layers between amorphous silica and largely crystalline hafnia", "design": {"dopant": "Mg", "codopant": "Y", "share": 75}, "added_cations_1e14_per_cm2": {"Mg": 1.81, "Y": 5.44}, "method": "Learned potentials made this structure. NEP89 quenched the two films, and PET-MAD relaxed them, and then, with every mass set to 25 u, melted the middle of the stack at 5000 K, held it at 3200 K for 4.5 ps, cooled it to 1400 K in 9 ps and then to 100 K, and relaxed it. r²SCAN at 500 eV (PAW, Γ point, dipole correction) then relaxed it for up to 12 steps, towards 0.12 eV/Å. Atoms tagged 0 stayed where the potentials put them, and those tagged 2 moved as one body. The undoped stacks' and crystalline oxides' values were calculated beforehand in the DFT code, with the same PAW files. A threshold shift is the vacuum step of a blank, which is the same stack with a layer of HfO₂, less this stack's.", "check_against_measurements": "This method missed its check: for six elements, differences between mean shifts were 0.32 V off, where 0.25 was allowed and predicting no change gives 0.44. That supports a large change's direction, and not its size. The other quantities are unchecked. Measured with Y alone, in other stacks: −0.14 V for 0.1 nm of its oxide, and −0.22 V for 0.7 nm (Zheng et al., IEEE Transactions on Electron Devices, 2022).", "limits": "There is no silicon channel, gate metal or fixed charge, and the layer was put at the interface by hand. The potentials have no explicit long-range electrostatics. PET-MAD's energies favour large dipoles more than r²SCAN's do, so it probably exaggerates differences between layers. The slab's free faces can set its gap. The melt's height is fixed by an assumed volume for each oxide, which the added thickness mostly repeats.", "note": "This is one small glass. Its step scatters from glass to glass by 0.6 to 1.2 V, depending on the layer, so only the mean of many is a prediction. A state's shares are as the DFT code divides it among the atoms, and another division would give other shares.", "zero_of_the_shifts": "The blank only adds HfO₂ to HfO₂, which should shift nothing, yet its vacuum step lies 0.26 ± 0.05 V from that of the stack with no layer, for an unknown cause. So the zero of these shifts is unsure by about that much, and those from the blank were mostly more negative than the measured ones.", "threshold_shift_of_all_cells_V": {"mean": -0.417, "standard_error": 0.074, "cells": 127, "mean_from_the_stack_with_no_layer": -0.151}, "r2SCAN": {"vacuum_step_hafnia_less_silica_eV": -1.598, "slab_gap_eV": 4.157, "highest_filled_state_shares": {"O": 0.95, "Si": 0.03, "Hf": 0.0, "Mg": 0.0, "Y": 0.02}, "lowest_empty_state_shares": {"O": 0.39, "Si": 0.0, "Hf": 0.61, "Mg": 0.0, "Y": 0.0}, "threshold_shift_V": 0.322, "largest_force_left_eV_per_angstrom": 0.377, "dopants": {"Mg": {"effective_coordination_number": 3.69, "oxygen_bond_angstrom": 1.968, "share_of_its_oxygens_on_Si": 0.38, "share_of_its_oxygens_on_Hf": 0.62}, "Y": {"effective_coordination_number": 5.3, "oxygen_bond_angstrom": 2.275, "share_of_its_oxygens_on_Si": 0.42, "share_of_its_oxygens_on_Hf": 0.58}}, "Si_O_Si_bridges": 43, "oxygens_on_one_Si": 10, "O_O_bonds": 0}, "structure_from_the_learned_potentials": {"cell_angstrom": [10.5, 10.5, 29.0], "elements": "O O O O O O Si O Si Si Si O O O O O Si Si Si O O O O O O Si Si Si O O O Si O O O O Si O O O O Si O O O O Si Si O O Si Si O O Si O O O O O Si Si Si Si O O O Si O O O Si O O Hf O O Hf Hf Hf O O O Hf O O O O Hf O O O Hf O O Hf O O O O Hf O Hf O O Hf O O O O O O Hf Hf Hf O Hf Hf O O O Hf Hf O Hf O O O Hf O Hf O O O O O O O O Hf Hf O O Hf O O Mg Y O Y O O O O Y Y O O Mg Y O Y O", "tags": "0100011001001011101011011001110111101000011011110111000011000001101010102222111211211221221221212221112212222111221111111222111212112121212222111111111111111111111", "positions_angstrom": [[2.609, 7.785, 8.274], [6.61, 5.074, 11.671], [5.663, 5.964, 8.49], [4.306, 8.141, 6.325], [8.296, 1.01, 6.162], [6.308, 7.73, 11.755], [9.43, 2.272, 11.418], [8.242, 5.737, 7.485], [5.286, 4.387, 8.424], [1.185, 4.27, 14.284], [10.488, 8.053, 6.439], [6.395, 3.799, 7.415], [3.169, 3.086, 11.694], [2.153, 3.563, 5.705], [5.608, 3.649, 9.824], [1.208, 9.731, 9.521], [2.348, 4.478, 11.554], [8.825, 5.439, 5.999], [1.272, 8.148, 9.127], [3.838, 4.085, 7.762], [4.433, 1.234, 10.093], [2.981, 5.96, 11.843], [0.274, 1.742, 5.995], [7.892, 2.727, 11.182], [7.775, 6.826, 15.644], [6.728, 1.001, 6.492], [0.624, 3.317, 6.239], [2.94, 9.906, 13.214], [7.74, 6.713, 9.797], [9.936, 0.818, 10.744], [6.477, 1.127, 8.12], [5.561, 0.335, 9.282], [2.162, 5.303, 15.073], [6.384, 10.166, 10.482], [5.591, 2.565, 12.158], [6.797, 8.0, 7.509], [0.894, 3.371, 9.349], [1.538, 8.068, 5.921], [9.853, 0.628, 8.19], [2.889, 5.972, 6.25], [6.051, 10.086, 6.068], [2.058, 7.326, 11.982], [1.431, 1.826, 9.337], [4.785, 4.361, 5.345], [3.846, 0.685, 12.684], [1.887, 4.469, 9.992], [4.232, 1.856, 11.599], [0.38, 0.594, 9.421], [9.567, 6.902, 5.701], [10.178, 3.35, 10.443], [6.867, 9.286, 11.783], [7.353, 6.524, 11.381], [9.976, 4.324, 5.67], [4.895, 9.647, 8.39], [7.15, 6.618, 8.302], [6.222, 2.207, 5.508], [1.114, 7.329, 13.315], [1.214, 7.414, 10.571], [7.487, 4.775, 5.236], [0.604, 3.731, 7.794], [3.409, 4.463, 6.228], [5.507, 8.925, 7.071], [6.265, 3.812, 5.794], [6.484, 3.546, 11.205], [2.955, 8.693, 12.107], [0.049, 7.833, 8.091], [9.745, 1.842, 12.971], [2.859, 7.511, 6.69], [8.657, 6.44, 12.29], [9.984, 9.557, 6.09], [8.445, 9.129, 11.55], [9.77, 0.587, 6.583], [8.914, 3.636, 21.75], [1.921, 8.887, 21.757], [7.164, 10.301, 22.235], [3.664, 1.241, 23.764], [0.17, 4.898, 20.072], [3.723, 0.948, 18.323], [1.929, 3.569, 19.595], [5.416, 2.388, 23.338], [2.054, 7.468, 17.899], [4.732, 4.395, 17.823], [3.67, 8.932, 23.715], [0.266, 1.002, 18.19], [4.161, 6.794, 16.392], [1.917, 6.165, 21.947], [7.167, 6.492, 23.759], [0.07, 7.09, 16.284], [7.166, 5.05, 22.234], [1.917, 3.637, 21.753], [5.875, 1.82, 18.814], [5.419, 3.634, 21.751], [3.665, 10.3, 22.238], [0.305, 7.581, 19.768], [8.916, 8.885, 21.753], [5.296, 8.78, 19.629], [0.167, 6.491, 23.762], [5.414, 0.913, 21.95], [7.166, 1.242, 23.76], [1.94, 10.252, 18.104], [0.196, 6.254, 18.162], [8.829, 7.381, 18.274], [8.915, 2.388, 23.335], [3.667, 3.683, 23.709], [3.602, 7.61, 19.892], [1.918, 7.636, 23.339], [1.916, 0.915, 21.949], [0.165, 1.243, 23.762], [3.668, 6.49, 23.76], [1.984, 2.298, 17.876], [9.448, 4.555, 17.793], [3.672, 4.904, 20.119], [0.166, 10.302, 22.238], [3.666, 5.05, 22.233], [9.122, 8.812, 19.638], [9.126, 9.993, 17.893], [5.324, 3.58, 19.575], [3.779, 6.245, 18.351], [7.185, 4.409, 20.009], [5.178, 9.998, 18.027], [4.158, 1.544, 16.428], [5.417, 7.637, 23.335], [1.916, 2.388, 23.337], [0.165, 8.933, 23.713], [7.126, 0.546, 17.84], [3.653, 10.115, 20.102], [8.609, 2.035, 18.342], [8.916, 0.912, 21.947], [1.962, 8.784, 19.574], [5.414, 8.885, 21.75], [8.754, 8.393, 16.381], [7.215, 9.719, 19.909], [5.417, 6.162, 21.945], [0.239, 2.358, 19.709], [7.164, 8.934, 23.71], [1.979, 4.938, 18.036], [7.166, 3.685, 23.711], [5.687, 7.177, 18.524], [0.163, 3.684, 23.708], [0.166, 5.052, 22.235], [8.917, 7.637, 23.338], [8.917, 6.164, 21.947], [0.166, 10.134, 20.036], [9.052, 3.643, 19.568], [3.586, 9.364, 14.613], [1.146, 4.404, 12.656], [0.685, 1.452, 14.457], [5.569, 0.126, 15.011], [6.904, 9.307, 16.395], [9.834, 9.925, 12.77], [1.896, 2.868, 14.676], [9.462, 8.874, 14.602], [10.334, 1.512, 16.243], [6.507, 10.02, 13.187], [3.138, 3.533, 16.409], [8.835, 3.026, 16.235], [1.427, 10.443, 13.463], [3.597, 2.373, 19.793], [6.058, 7.302, 16.557], [2.288, 7.482, 15.552], [10.123, 4.37, 14.78], [9.524, 6.521, 14.14], [7.128, 1.51, 16.101]]}, "structure_after_r2SCAN": {"cell_angstrom": [10.5, 10.5, 29.0], "elements": "O O O O O O Si O Si Si Si O O O O O Si Si Si O O O O O O Si Si Si O O O Si O O O O Si O O O O Si O O O O Si Si O O Si Si O O Si O O O O O Si Si Si Si O O O Si O O O Si O O Hf O O Hf Hf Hf O O O Hf O O O O Hf O O O Hf O O Hf O O O O Hf O Hf O O Hf O O O O O O Hf Hf Hf O Hf Hf O O O Hf Hf O Hf O O O Hf O Hf O O O O O O O O Hf Hf O O Hf O O Mg Y O Y O O O O Y Y O O Mg Y O Y O", "tags": "0100011001001011101011011001110111101000011011110111000011000001101010102222111211211221221221212221112212222111221111111222111212112121212222111111111111111111111", "positions_angstrom": [[2.609, 7.785, 8.274], [6.598, 5.162, 11.691], [5.663, 5.964, 8.49], [4.306, 8.141, 6.325], [8.296, 1.01, 6.162], [6.606, 7.811, 11.875], [9.544, 2.493, 11.358], [8.242, 5.737, 7.485], [5.286, 4.387, 8.424], [1.629, 4.362, 14.012], [10.488, 8.053, 6.439], [6.395, 3.799, 7.415], [3.382, 3.192, 11.533], [2.153, 3.563, 5.705], [5.645, 3.688, 9.832], [1.192, 9.762, 9.511], [2.637, 4.612, 11.305], [8.825, 5.439, 5.999], [1.272, 8.183, 9.105], [3.838, 4.085, 7.762], [4.568, 1.248, 10.059], [3.346, 6.07, 11.488], [0.274, 1.742, 5.995], [8.011, 2.921, 11.086], [8.285, 6.779, 15.303], [6.728, 1.001, 6.492], [0.624, 3.317, 6.239], [3.096, 9.961, 12.944], [7.739, 6.737, 9.781], [9.958, 1.004, 10.714], [6.477, 1.127, 8.12], [5.627, 0.3, 9.259], [2.68, 5.345, 14.741], [6.536, 10.108, 10.384], [5.756, 2.61, 12.142], [6.797, 8.0, 7.509], [1.018, 3.414, 9.304], [1.538, 8.068, 5.921], [9.853, 0.628, 8.19], [2.889, 5.972, 6.25], [6.051, 10.086, 6.068], [2.401, 7.41, 11.743], [1.48, 1.846, 9.318], [4.785, 4.361, 5.345], [4.039, 0.769, 12.587], [2.09, 4.508, 9.79], [4.404, 1.938, 11.522], [0.391, 0.64, 9.41], [9.567, 6.902, 5.701], [10.343, 3.532, 10.417], [7.239, 9.305, 11.607], [7.492, 6.515, 11.376], [9.976, 4.324, 5.67], [4.895, 9.647, 8.39], [7.15, 6.618, 8.302], [6.222, 2.207, 5.508], [1.638, 7.347, 13.16], [1.315, 7.416, 10.522], [7.487, 4.775, 5.236], [0.604, 3.731, 7.794], [3.409, 4.463, 6.228], [5.507, 8.925, 7.071], [6.265, 3.812, 5.794], [6.568, 3.647, 11.18], [3.24, 8.815, 11.77], [0.049, 7.833, 8.091], [9.891, 2.125, 12.916], [2.859, 7.511, 6.69], [8.879, 6.244, 12.101], [9.984, 9.557, 6.09], [8.798, 9.086, 11.266], [9.77, 0.587, 6.583], [9.47, 3.767, 21.271], [2.477, 9.018, 21.278], [7.72, 10.431, 21.756], [4.22, 1.372, 23.285], [0.713, 4.999, 19.609], [4.244, 1.068, 17.876], [2.468, 3.66, 19.13], [5.972, 2.518, 22.859], [2.582, 7.543, 17.513], [5.292, 4.486, 17.368], [4.226, 9.063, 23.236], [0.803, 1.091, 17.743], [4.677, 6.848, 15.978], [2.473, 6.296, 21.468], [7.723, 6.622, 23.28], [0.565, 7.143, 15.934], [7.722, 5.181, 21.755], [2.473, 3.768, 21.274], [6.378, 1.891, 18.341], [5.975, 3.765, 21.272], [4.221, 10.43, 21.759], [0.854, 7.7, 19.354], [9.472, 9.016, 21.274], [5.832, 8.9, 19.143], [0.724, 6.622, 23.282], [5.971, 1.044, 21.47], [7.722, 1.373, 23.281], [2.471, 10.347, 17.636], [0.724, 6.316, 17.79], [9.339, 7.403, 17.942], [9.471, 2.519, 22.856], [4.223, 3.813, 23.23], [4.155, 7.741, 19.456], [2.474, 7.767, 22.86], [2.472, 1.045, 21.47], [0.722, 1.373, 23.283], [4.224, 6.62, 23.281], [2.53, 2.39, 17.42], [9.962, 4.621, 17.366], [4.233, 5.011, 19.649], [0.722, 10.432, 21.759], [4.222, 5.181, 21.754], [9.674, 8.906, 19.195], [9.678, 10.037, 17.44], [5.877, 3.664, 19.106], [4.31, 6.348, 17.936], [7.725, 4.502, 19.538], [5.666, 10.09, 17.494], [4.67, 1.644, 15.954], [5.973, 7.768, 22.856], [2.472, 2.518, 22.858], [0.721, 9.064, 23.234], [7.673, 0.595, 17.414], [4.205, 10.245, 19.621], [9.102, 2.093, 17.927], [9.472, 1.042, 21.468], [2.504, 8.895, 19.116], [5.97, 9.016, 21.271], [9.234, 8.356, 16.039], [7.746, 9.844, 19.418], [5.973, 6.293, 21.466], [0.779, 2.459, 19.246], [7.72, 9.064, 23.231], [2.527, 5.024, 17.593], [7.722, 3.815, 23.232], [6.228, 7.272, 18.098], [0.719, 3.815, 23.229], [0.722, 5.183, 21.756], [9.473, 7.768, 22.859], [9.473, 6.295, 21.468], [0.715, 10.252, 19.573], [9.58, 3.715, 19.106], [3.792, 9.412, 14.315], [1.445, 4.622, 12.413], [1.096, 1.569, 14.084], [5.929, 0.168, 14.767], [7.423, 9.313, 16.003], [9.7, 10.228, 12.732], [2.34, 2.941, 14.294], [9.891, 8.808, 14.249], [10.782, 1.595, 15.844], [7.202, 10.224, 12.973], [3.709, 3.663, 15.951], [9.276, 3.112, 15.792], [1.562, 10.485, 13.089], [4.136, 2.486, 19.35], [6.569, 7.288, 16.126], [2.758, 7.54, 15.204], [10.601, 4.473, 14.554], [10.028, 6.568, 13.76], [7.604, 1.524, 15.668]]}, "run_times": ["melt and quench of 2 cells with the learned potential PET-MAD, 64 runs (163 atoms): 2,088 to 6,359 s each on 4 vCPUs (AMD EPYC, Intel Xeon).", "r²SCAN relaxation, 127 runs (163 atoms): 118 to 863 s each on 16 vCPUs (AMD EPYC, Intel Xeon).", "HSE06 single point, 4 runs (163 atoms): 732 to 803 s each on 16 vCPUs (AMD EPYC, Intel Xeon)."]}